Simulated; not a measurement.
{"formula": "Zn2In", "space_group": "Fd-3m", "property": "orbital make-up of the electronic states", "method": {"name": "r²SCAN, with Löwdin's projections of the states", "program": "our DFT code", "known_error": "In our tests on 61 crystals, our DFT code and VASP agreed within 0.05 eV on a centre and 1 point on a share nine times in ten, but another choice of orbitals often changes a share by 10 to 60% of itself, and typically moves a centre by 0.1 eV, or by 0.3 for an early metal's d and 0.7 for a metal's p."}, "notes": ["Our DFT code projects the states on free atoms' orbitals, made orthogonal by Löwdin's method, and our own script averages over energy, so counts and shares are approximate.", "A shell's centre is the mean energy of the middle 80% of its filled states, over all its element's atoms, and its marks are the means around their 10% and 90% points. Its count includes its share of the bonds, so a formally empty shell has one too.", "In our tests against measurement (in arXiv:1505.05245 and arXiv:2007.11150), r²SCAN put the d states of Zn and Cd 1.6 to 3.2 eV too high.", "Energies are from the Fermi level, and states are counted down to −17 eV. A shell may have gaps between its marks, so its centre is a mean and needn't be a level. Weight in a distant band can pull a mark far out, and the centre too.", "Densities of states are of both spins, and are converged to about 5%, except beside narrow peaks and in dips. Those at the Fermi level are averaged over about 0.1 eV, so beside a steep edge they take in its tail.", "These states are calculated without spin–orbit coupling, which would split In 5p."], "caution": "Some of these results are doubtful; see the notes after them.", "structure": {"origin_choice": 2, "cell": {"a": 7.568}, "sites": [["Zn", "16c", 0, 0, 0], ["In", "8b", 0.375, 0.375, 0.375]], "relaxed_in": "r²SCAN", "starting_structure": "a calculated one from the Open Quantum Materials Database"}, "values": {"filled_shells": {"Zn 3d": {"electrons_per_atom": 10.0, "centre_eV": -7.98, "lower_mark_eV": -8.5, "upper_mark_eV": -7.5}, "In 5s": {"electrons_per_atom": 1.5, "centre_eV": -5.06, "lower_mark_eV": -9.2, "upper_mark_eV": -0.9}, "In 5p": {"electrons_per_atom": 2.6, "centre_eV": -4.09, "lower_mark_eV": -8.5, "upper_mark_eV": -0.8}}, "states_at_the_fermi_level_per_eV_per_atom": 0.34, "mean_states_per_eV_per_atom_in_ranges_from_the_fermi_level": {"−1.5 to 0 eV": 0.31, "−0.3 to 0 eV": 0.33, "0 to 0.3 eV": 0.35, "0 to 1.5 eV": 0.36}, "shares_at_the_fermi_level_percent": {"In 5p": 32, "In 5s": 14, "Zn 3d": 2, "the rest": 52}, "states_at_the_fermi_level_per_eV_per_atom_of_its_element": {"Zn 3d": 0.01, "In 5s": 0.14, "In 5p": 0.32}}, "ground_state": {"method": "r²SCAN", "program": "our DFT code", "energy_above_hull_meV_per_atom": 104, "magnetic_order": "none"}, "notes_on_the_results": {"notes": ["Within 1.5 eV of the Fermi level the density of states, per eV and atom and averaged over about 0.1 eV, is highest (0.39) at +0.65 eV. Within 1.5 eV of the Fermi level it is lowest (0.28) at −1.30 eV.", "The rest of the states lies in shells that aren't named, such as most elements' outer s, or in no orbital, as between the atoms. At the Fermi level it is so large that the named shells are a poor description. Most metals' empty p shells aren't projected on, so their neighbours' counts and shares take in part of that weight.", "The remaining notes are on the crystal's structure and ground state.", "Another structure of this formula, one from Alexandria in space group P6_3/mmc, lies 22 meV per atom below the crystal."]}, "run_times": {"this_property": ["Our DFT code, r²SCAN single point with density of states (6 atoms, 8×8×8 k-mesh, 15×15×15 k-mesh for the density of states): 24 s on 4 vCPUs (Intel Xeon)."]}}